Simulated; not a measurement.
{"formula": "Pb2UTeO8", "space_group": "P2_1/c", "property": "surface energy and band edges", "of": {"face": "(0 1 0)", "termination": "O, with Pb at 0.50 Å beneath it as cut"}, "method": {"name": "r²SCAN on a slab, with HSE06 for the band edges that are marked so", "program": "dft", "known_error": "In our tests on ten faces, ionisation energies were on average 0.4 eV off in HSE06 and 0.8 in r²SCAN, and up to 1.1 and 1.7 too low (MgO), and seven faces' affinities 0.3 and 0.4 eV off on average, and up to 0.9 and 1.2; the surface energy is untested."}, "notes": ["The cut breaks 4.4 Pb–O (2.57 Å) and 4.4 U–O (2.23 Å) bonds per nm², for the two new faces together.", "The slab is bare and stoichiometric. A learned potential (PET-OMat) chose its cut and starting positions, from which r²SCAN relaxed it, with its middle held. A reconstruction may have been missed.", "The remaining notes are on the crystal's structure and ground state.", "Where empty 5f levels set the gap, that in r²SCAN can be far narrower than a hybrid functional's, and we haven't tested it against measurement.", "With spin–orbit coupling a gap in r²SCAN is usually too narrow, so it needn't be nearer the real one than the gap without."], "values": {"surface_energy_J_per_m2": 0.69, "ionisation_energy_eV": 6.21, "electron_affinity_eV": 4.17, "ionisation_energy_hse06_eV": 6.73, "electron_affinity_hse06_eV": 3.24, "gap_at_face_eV": 2.04, "tensile_surface_stress_averaged_over_directions_N_per_m": 0.3, "outer_atoms_move_out_from_slab_middle_A": {"O": -0.08}}, "structure": {"cell": {"a": 5.769, "b": 7.809, "c": 7.965, "beta": 90.81}, "sites": [["Pb", "4e", 0.4951, 0.1657, 0.6856], ["U", "2a", 0, 0, 0], ["Te", "2c", 0, 0, 0.5], ["O", "4e", 0.1097, 0.0274, 0.7317], ["O", "4e", 0.1296, 0.7304, 0.9961], ["O", "4e", 0.2949, 0.0662, 0.0659], ["O", "4e", 0.297, 0.0826, 0.4344]], "relaxed_in": "r²SCAN", "starting_structure": "a measured one from the Crystallography Open Database", "slab": {"atoms": 72, "thickness_A": 23.4, "surface_cell": {"a": 5.77, "b": 7.96, "gamma": 89.2}}}, "ground_state": {"method": "r²SCAN", "program": "dft", "energy_above_hull_meV_per_atom": 0, "magnetic_order": "none"}, "notes_on_the_results": {"notes": ["The band edges in HSE06 rest on its gap for the crystal, of 3.49 eV. Spin–orbit coupling, which is left out, may narrow this gap, as it does those of UO₃'s forms by 0.4 to 1.0 eV (Wei et al., 2025). Without it, HSE06's gaps for four of those are 0.3 to 1.3 eV wider than the measured ones. A uranyl group also absorbs light from about 2.5 eV (Skrodzki et al., 2018, Sci. Rep. 8, 11629), by an excitation within the group, which a band gap leaves out.", "The values leave out spin–orbit coupling, which takes the crystal's gap from 2.04 to 1.88 eV, and can move both band edges.", "Another cut of this face gives 0.81 J/m²."]}, "run_times": {"this_property": ["The learned potential PET-OMat, first guess at the structure, which DFT may not use (24 atoms): 8 s on 4 vCPUs (Intel Xeon).", "The learned potential PET-OMat, screening and relaxations of candidate slabs, 3 runs (at most 128 atoms): from 1.9 min (1 face) to 7.2 min (14 faces) on 16 vCPUs (Intel Xeon), summing to 11 min.", "r²SCAN relaxation in a fixed cell, 8 runs (9 k-points, cell with vacuum): from 23 s (48 atoms, 8 steps) to 1.8 min (72 atoms, 6 steps) on 16 vCPUs, summing to 8.5 min.", "r²SCAN single point, 8 runs (cell with vacuum): from 28 s to 64 s (both of those: 72 atoms, 12 k-points) on 16 vCPUs, summing to 5.4 min.", "r²SCAN single point, 7 runs: from 30 s (24 atoms, 45 k-points) to 61 s (48 atoms, 6 k-points, cell with vacuum) on 4 vCPUs (Intel Xeon), summing to 5.7 min.", "r²SCAN single point with band energies, 4 runs (72 atoms, cell with vacuum): from 32 s (9 k-points, bands at 16 k-points) to 3.8 min (12 k-points, bands at 29 k-points) on 16 vCPUs, summing to 8.6 min.", "r²SCAN single point with band energies, 2 runs (24 atoms, bands at 1 k-point): 24 s (24 k-points) and 27 s (36 k-points) on 4 vCPUs (Intel Xeon).", "HSE06 single point with band energies (24 atoms, 36 k-points, bands at 1 k-point): 1.7 min on 16 vCPUs (AMD EPYC).", "HSE06 single point, 4 runs (48 atoms, cell with vacuum): from 19 min to 27 min (both of those: 6 k-points) on 16 vCPUs (Intel Xeon), summing to 93 min.", "Together these used 35 vCPU-hours.", "These runs were for 4 cuts of its faces together."]}}